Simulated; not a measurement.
{"formula": "KNaNdNbO5", "space_group": "P4/nmm", "property": "effective masses", "method": {"name": "r²SCAN without spin–orbit coupling or phonons, as the bare bands' conductivity masses, averaged over each edge's carriers at 300 K", "program": "Our DFT code and BoltzTraP2 26.3.1", "known_error": "We have no test with 4f electrons in the core, and in our tests against HSE06 with spin–orbit coupling, r²SCAN's mean masses were 8% off for the electrons of 12 semiconductors and 13% off for the holes of nine, which were mostly too light."}, "notes": ["A carrier's mass is the harmonic mean over directions.", "The distance to the next band is the least at one k-point, among the states within 0.1 eV of the edge.", "Real 4f levels, which are left out, can lie within the gap, and then take the place of a band edge.", "Values are capped at 50 mₑ. A heavier mass is only rough, and the interpolation's noise can make it far too light.", "The remaining notes are on the crystal's structure and ground state.", "Nd is calculated as trivalent, with its 4f electrons held in the core, so their moment and levels are left out. Its PAW file is pslibrary's, regenerated with an added f projector that was set by agreement with VASP.", "The gap in r²SCAN is usually too narrow, but the 4f levels that are left out, above all Pr's and Tb's, can really lie inside a wide gap, and make the real one narrower still."], "values": {"electron_mass_mₑ": 0.87, "electron_masses_by_direction_mₑ": {"in the ab plane": 0.78, "along c": 1.2}, "electron_density_of_states_mass_mₑ": 0.88, "effective_density_of_conduction_states_at_300_K_per_cm3": 2.1e+19, "conduction_bottom_at": "Z", "distance_to_the_next_conduction_band_eV": 0.37, "hole_mass_mₑ": 1.8, "hole_masses_by_direction_mₑ": {"in the ab plane": 1.2, "along c": "over 50"}, "hole_density_of_states_mass_mₑ": 3.3, "effective_density_of_valence_states_at_300_K_per_cm3": 1.5e+20, "valence_top_at": "Γ", "distance_to_the_next_valence_band_eV": 0.39}, "structure": {"origin_choice": 2, "cell": {"a": 5.736, "c": 8.247}, "sites": [["K", "2a", 0.75, 0.25, 0], ["Na", "2c", 0.25, 0.25, 0.2413], ["Nd", "2b", 0.75, 0.25, 0.5], ["Nb", "2c", 0.25, 0.25, 0.7439], ["O", "2c", 0.25, 0.25, 0.9667], ["O", "8j", 0.0199, 0.0199, 0.6725]], "relaxed_in": "r²SCAN", "starting_structure": "a calculated one from the Materials Project"}, "ground_state": {"method": "r²SCAN", "program": "our DFT code", "energy_above_hull_meV_per_atom": 0, "magnetic_order_without_4f_moments": "none"}, "notes_on_the_results": {"notes": ["The valence band comes within 0.02 eV of its top at Z too.", "Holes, whose edge lies at Γ: 1.23 mₑ in the ab plane and 37000 along c, with a harmonic mean of 1.84. Their band comes within 0.02 eV of that edge at Z, where the gap counts as direct. Their density-of-states mass, with all bands and valleys, is 3.28 mₑ. At the edge's own wavevector, the next band lies 0.50 eV lower. Among the states within 0.1 eV of the edge, that vertical distance falls to about 0.39 eV."]}, "run_times": {"this_property": ["Our DFT code, r²SCAN single point with band energies, 2 runs (18 atoms, 36 k-points): 11 s (bands at 1 k-point) and 21 s (bands at 30 k-points) on 4 vCPUs (AMD EPYC).", "Our DFT code, r²SCAN single point with band energies, 4 runs (18 atoms, 36 k-points): from 8 s (bands at 75 k-points) to 20 s (bands at 320 k-points) on 16 vCPUs (AMD EPYC), summing to 63 s.", "BoltzTraP2, band interpolation and Boltzmann transport (18 atoms, 4 bands, 198 irreducible k-points): 4 s on 4 vCPUs (AMD EPYC).", "Together these used 19 vCPU-minutes."]}}